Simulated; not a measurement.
{"formula": "AgP15", "space_group": "P-1", "property": "point defect", "of": {"defect": "Se on P's site", "site": ["P", "2i", 0.3667, 0.5488, 0.6286]}, "method": {"name": "r²SCAN+rVV10 supercell at one k-point, searched from several starting structures in PBEsol, corrected for its size, and set against HSE06's band edges", "program": "VASP 6.6.1, with our DFT code for the band edges and the permittivity, and pydefect 0.10.1 for the correction", "known_error": "Twenty donors' levels were 0.15 eV from measured ones on average, but the seven deeper than 0.1 eV were 0.4 off and the worst 1.4; formation energies were 0.5 eV off for Schottky and Frenkel pairs, nearly all in halides, and a like calculation of neutral oxygen vacancies was 0.8 eV off."}, "notes": ["The remaining notes are on the crystal's structure and ground state.", "The gap in r²SCAN+rVV10 is typically 20 to 30% too narrow, by our tests."], "caution": "Some of these results are doubtful; see the notes after them.", "structure": {"cell": {"a": 6.986, "b": 8.995, "c": 11.19, "alpha": 100.17, "beta": 99.12, "gamma": 106.04}, "sites": [["Ag", "2i", 0.1678, 0.2754, 0.5006], ["P", "2i", 0.0398, 0.8372, 0.3475], ["P", "2i", 0.0568, 0.4525, 0.2275], ["P", "2i", 0.1099, 0.2362, 0.8538], ["P", "2i", 0.1206, 0.6519, 0.6434], ["P", "2i", 0.1682, 0.8271, 0.0722], ["P", "2i", 0.1813, 0.4949, 0.9027], ["P", "2i", 0.1966, 0.0773, 0.1479], ["P", "2i", 0.2446, 0.6856, 0.3464], ["P", "2i", 0.2684, 0.0797, 0.3506], ["P", "2i", 0.2797, 0.8825, 0.7758], ["P", "2i", 0.3667, 0.5488, 0.6286], ["P", "2i", 0.4111, 0.7758, 0.21], ["P", "2i", 0.459, 0.5674, 0.8262], ["P", "2i", 0.449, 0.9979, 0.651], ["P", "2i", 0.4857, 0.177, 0.095]], "relaxed_in": "r²SCAN+rVV10", "starting_structure": "a calculated one from the Materials Project"}, "values": {"host_band_gap_eV": 1.65, "stable_charges": [1, 0, -1], "transition_levels": [{"charges": "+1/0", "above_valence_band_eV": 1.11, "below_conduction_band_eV": 0.54}, {"charges": "0/-1", "above_valence_band_eV": 1.24, "below_conduction_band_eV": 0.41}], "formation_energy_with_fermi_level_at_valence_band_top_eV": {"+1": -0.52, "0": 0.59, "-1": 1.82}, "formation_energy_with_fermi_level_in_mid_gap_eV": 0.3, "growth_for_these_energies": {"favours_the_defect": "most", "chemical_potentials_from_elements_at_0_K_eV": {"Se": -0.19, "P": 0.0}, "in_equilibrium_with": ["the phases into which the crystal would decompose, in its place", "elemental P", "solid Ag₂PSe₃ from the Materials Project"]}, "unpaired_electrons": {"+1": 0, "0": 1, "-1": 0}, "capture_of_a_carrier": {"charge_before": 0, "captures": "hole", "zero_phonon_line_eV": 1.11, "relaxation_energy_eV": 0.49, "mean_phonon_energy_meV": 17, "huang_rhys_factor": 28.6, "classical_barrier_to_nonradiative_capture_eV": 0.19, "emission_peak_if_radiative_eV": 0.62, "emission_width_at_300_K_eV": 0.38}}, "ground_state": {"method": "r²SCAN+rVV10", "program": "our DFT code", "energy_above_hull_meV_per_atom": 6, "magnetic_order": "none"}, "notes_on_the_results": {"notes": ["Charges from +1 to −1 were calculated, in a supercell of 64 atoms whose images lie 9.7 Å apart. There, at one k-point, VASP relaxed twelve defect structures with PBEsol, and then, with r²SCAN+rVV10, the best at each charge that the defect held. A relaxation stops, often at its first step in the second functional, once it is predicted to gain under 4 meV more in the first or 8 meV in the second, and that gain is counted. One that runs out of steps may have up to 50 meV left. The size correction (after Kumagai and Oba) uses a static permittivity of 8.7 to 13.1 by axis. Of three sites it is on the one that is lowest at a charge of +1, by 0.83 and 0.89 eV in PBEsol. Its other charges were started only there, and on another site its levels may differ. Of the 15 sites that P has, only three were calculated.", "Aligned by the mean electrostatic potential, HSE06's valence-band top lies 0.28 eV below r²SCAN+rVV10's, and its conduction-band bottom 0.21 eV above r²SCAN+rVV10's, whose gap is 1.16 eV with the supercell's settings. Unless it is said below, a deep level stays put while those edges move, so its depth changes by that edge's shift.", "At a charge of +1, it has 2 P at 2.28 to 2.32 Å and 1 Ag at 2.74 Å, where P had 2 P at 2.17 Å and 1 Ag at 2.50 Å. At a charge of 0, with one unpaired electron and 66% of the atoms' spin on one P and one Se, it has 1 P at 2.24 Å and 1 Ag at 2.68 Å, where P had 2 P at 2.17 Å and 1 Ag at 2.50 Å, and lies 0.5 Å off the site. At a charge of −1, it has 1 P at 2.24 Å and 1 Ag at 2.63 Å, where P had 2 P at 2.17 Å and 1 Ag at 2.50 Å, and lies 0.9 Å off the site.", "These energies put the crystal 6 meV per atom above its competing phases, which is within the functional's error, so the chemical potentials are those at which those phases coexist.", "At a charge of 0 the defect can capture a hole from the valence-band top, which frees 1.11 eV. The atoms then move, by 4.7 amu^½ Å in mass-weighted distance, and give 0.49 eV to phonons, so the emission peaks at 0.62 eV. By the forces that set off that motion, the phonons' mean energy is 17 meV, and so the Huang–Rhys factor is 29. That makes the band 0.22 eV wide at half its height in the cold, and 0.38 eV at 300 K. The two states' parabolas cross 0.19 eV up, which is the classical barrier to capture without light. Any error in HSE06's gap passes into these energies. Stiff modes rule the phonons' mean energy, so the Huang–Rhys factor is a lower bound. In our tests in GaN, this method's emission peaks were 0.15 to 0.9 eV too low.", "With the Fermi level less than 0.52 eV above the valence-band top its energy is below zero, so it would form until it had pushed the Fermi level back.", "The charge 0 is stable by only 0.06 eV, which is within this method's error, so it may not be stable at all. Only the nearest neighbours are listed, so longer bonds may be left out."]}, "run_times": {"this_property": ["Our DFT code, r²SCAN single point (32 atoms, 18 k-points): 18 s on 4 vCPUs (Intel Xeon 6975P-C).", "Our DFT code, r²SCAN single point (32 atoms, 72 k-points): 4 s on one H100 GPU.", "Our DFT code, r²SCAN single point with band energies, 3 runs (32 atoms, 18 k-points): from 4 s (bands at 30 k-points) to 5 s (bands at 82 k-points) on one H100 GPU, summing to 14 s.", "Our DFT code, r²SCAN single point with band energies (32 atoms, 18 k-points, bands at 15 k-points): 47 s on 4 vCPUs (Intel Xeon 6975P-C).", "Our DFT code, r²SCAN single point with band energies, 2 runs (32 atoms): 8 s (18 k-points, bands at 15 k-points) and 19 s (30 k-points, bands at 4 k-points) on 16 vCPUs.", "Our DFT code, HSE06 single point with band energies (32 atoms, 18 k-points, bands at 4 k-points): 8.5 min on 32 vCPUs (Intel Xeon).", "Our DFT code, r²SCAN DFPT Γ-point phonons, permittivity and Born charges with their ground state (32 atoms, 48 k-points, 480-point k-mesh for the field's response in a reduced basis): 62 min on 32 vCPUs (AMD EPYC).", "pydefect, finite-size charge corrections, 13 runs: 2 to 3 s each on 4 vCPUs, summing to 31 s.", "Its runs, timed or not, include those on the perfect crystal, and any on an element, but not those behind its hull of competing phases."]}}